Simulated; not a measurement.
{"formula": "KIn2AcI6", "space_group": "R3", "property": "relaxed structure and formation energy", "method": {"name": "r²SCAN+rVV10", "program": "our DFT code", "known_error": "On compounds with a large volume per atom in our tests, it missed measured formation enthalpies by 0.06 eV per atom and volumes by 1.7% on average."}, "notes": ["A learned potential took the relaxation's first steps, and DFT finished it. No distortion of lower symmetry was looked for, except any that an order of spins or orbitals brings, so the crystal may be unstable against one.", "The values with spin–orbit coupling rest on a further run, with no atom moved. All the others leave it out. In our tests on six compounds, our DFT code and VASP differed by 0.01 eV per atom on average in the coupling's effect on the formation energy.", "The hull is built from a list of measured and predicted phases of these elements, in the same method. Most of those were relaxed by a learned potential and then loosely by DFT, which in a few left the potential's cell as it was.", "A label such as In1 counts that element's sites, in the structure's order.", "The formation energy is relative to bcc K, fcc In, fcc Ac and solid I₂.", "Our list of phases has no other structure of this formula, so none was compared.", "Actinium has no stable isotope, so this crystal is radioactive.", "The gap of a halide in r²SCAN+rVV10 is typically 25 to 35% too narrow, by our tests.", "With spin–orbit coupling a gap in r²SCAN+rVV10 is usually too narrow, so it needn't be nearer the real one than the gap without."], "structure": {"cell": {"a": 8.76, "c": 21.598}, "sites": [["K", "3a", 0, 0, 0], ["In", "3a", 0, 0, 0.2075], ["In", "3a", 0, 0, 0.7214], ["Ac", "3a", 0, 0, 0.5152], ["I", "9b", 0.0093, 0.3833, 0.7729], ["I", "9b", 0.0533, 0.6797, 0.2797]], "relaxed_in": "r²SCAN+rVV10", "before_relaxation": {"source": "a calculated one from the Alexandria database", "space_group": "R3", "cell": {"a": 8.78, "c": 23.111}, "sites": [["K", "3a", 0, 0, 0], ["In", "3a", 0, 0, 0.197], ["In", "3a", 0, 0, 0.7033], ["Ac", "3a", 0, 0, 0.5083], ["I", "9b", 0.0031, 0.37, 0.7692], ["I", "9b", 0.0481, 0.6729, 0.2663]]}}, "values": {"formation_energy_eV_per_atom": -1.203, "energy_above_hull_meV_per_atom": 83, "cohesive_energy_eV_per_atom": 3.08, "band_gap_eV": 2.92, "gap_is_direct": false, "least_direct_gap_eV": 3.1, "density_g_per_cm3": 4.36, "volume_Å3_per_atom": 47.84, "magnetic_order": "none", "formation_energy_with_spin_orbit_eV_per_atom": -1.185, "band_gap_with_spin_orbit_eV": 2.79, "least_direct_gap_with_spin_orbit_eV": 2.96, "dimensions_of_bonding": 3, "is_polar": true, "nearest_neighbours_Å": {"Ac–I": 3.25, "In–I": 3.43, "K–I": 3.43}, "neighbours": {"K": "6 I (3 at 3.43 and 3 at 3.53 Å) [KI₆ octahedron, angles 81 to 109°]", "In1": "6 I (3 at 3.44 and 3 at 3.46 Å) [InI₆ octahedron, angles 79 to 101°]", "In2": "6 I (3 at 3.43 and 3 at 3.50 Å) [InI₆ octahedron, angles 79 to 110°]", "Ac": "6 I (3 at 3.25 and 3 at 3.28 Å) [AcI₆ octahedron, angles 83 to 97°]", "I1": "1 Ac at 3.25 Å, 2 In at 3.46 and 3.50 Å and 1 K at 3.53 Å", "I2": "1 Ac at 3.28 Å, 1 K at 3.43 Å and 2 In at 3.43 and 3.44 Å"}, "lowest_mixture_of_other_formulas": [{"formula": "AcI3", "space_group": "P6_3/m", "share_of_atoms": 0.4, "formation_energy_eV_per_atom": -1.845, "structure_is_by_analogy": true}, {"formula": "InI", "space_group": "Cmcm", "share_of_atoms": 0.4, "formation_energy_eV_per_atom": -0.522, "structure_is_from": "the Materials Project"}, {"formula": "KI", "space_group": "Fm-3m", "share_of_atoms": 0.2, "formation_energy_eV_per_atom": -1.693, "structure_is_from": "the Materials Project"}], "energy_above_that_mixture_meV_per_atom": 83}, "notes_on_the_results": {"notes": ["Through its 6 I, In1 shares edges with 3 Ac, and corners with 6 In (In–I–In 120 to 137°). Through its 6 I, In2 shares a face with 1 Ac, and corners with 6 In (In–I–In 120 to 137°) and 3 Ac. Through its 6 I, Ac shares a face with 1 In, edges with 3 In, and corners with 3 In. That count leaves out K.", "No moments survive from a start with parallel spins.", "The band gap is indirect, from Γ to a point near k = (0.26, 0.19, 0.44). The least direct gap lies at a point near k = (0.03, 0.07, 0.08). Here k is in the reciprocal axes of the conventional cell."]}, "run_times": {"relaxation_and_ground_state": ["The learned potential PET-MAD, first guess at the structure, which DFT may not use (10 atoms): 10 s on 4 vCPUs (AMD EPYC).", "Our DFT code, r²SCAN+rVV10 single point, 2 runs (10 atoms): 64 s (16 k-points) and 4.5 min (25 k-points, spin-polarised) on 4 vCPUs (Intel Xeon).", "Our DFT code, r²SCAN+rVV10 relaxation, 2 runs (10 atoms): 49 s (98 k-points, 2 steps) and 4.6 min (25 k-points, 13 steps) on 16 vCPUs (Intel Xeon).", "Our DFT code, r²SCAN+rVV10 single point with band energies (10 atoms, 3×3×3 k-mesh, bands at 44 k-points): 46 s on 16 vCPUs (Intel Xeon).", "Our DFT code, r²SCAN+rVV10 single point with band energies, 4 runs (10 atoms, 3×3×3 k-mesh): from 74 s (bands at 15 k-points) to 1.8 min (bands at 18 k-points) on 4 vCPUs (Intel Xeon), summing to 6.5 min.", "Our DFT code, r²SCAN+rVV10+SOC single point with band energies, 2 runs (10 atoms, 16 k-points): 2.4 min (bands at 12 k-points) and 26 min (with a search for the band edges over many further k-points) on 16 vCPUs (Intel Xeon).", "Together these used 10 vCPU-hours."]}}